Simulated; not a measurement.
{"formula": "Sr3Ni4Ga2", "space_group": "C2/m", "property": "optical response and colour of a metal", "method": {"name": "r²SCAN", "program": "dft", "known_error": "In our tests on 21 metals, its reflectance near 633 nm missed the measured one by 4 percentage points in the median, but by 19 to 28 in copper, TiN and AuAl₂, and in an earlier test by 38 in VN."}, "notes": ["The spectrum is that of independent particles, without local fields or spin–orbit coupling. The free electrons' damping isn't calculated, but taken as 0.1 eV. The transitions between bands are smeared by 0.1 eV, and their lifetimes, which would smooth peaks and dips, are left out.", "A reflectance is a flat surface's at normal incidence, and the colour is that of its mirror reflection in daylight. They and ε are means over polarisations. The film is free-standing and has that mean ε, and the sunlight is AM1.5G. The sphere is far smaller than the wavelength, and a value for a range is a mean over photon energy.", "The lowest plasmon is taken as the first energy at which ε₁ rises through zero with an ε₂ under 2, or under 5 if that zero is sharp. The strongest peak of energy loss can lie far higher. Over 8 eV ε₁ often grazes zero, so the plasmon can be many eV wide, and another zero could have counted. Its energy hasn't been tested against measurement."], "values": {"unscreened_plasma_energy_of_free_electrons_eV": 3.48, "least_unscreened_plasma_energy_over_polarisations_eV": 1.71, "polarisation_of_plasmon_and_onset": "in the direction in which the crystal conducts best", "lowest_plasmon_eV": 11.43, "interband_onset_eV": null, "reflectance_percent": {"450 nm": 51, "550 nm": 52, "633 nm": 54, "650 nm": 55}, "permittivity_at_633_nm": {"ε1": -3.6, "ε2": 12}, "interband_ε2": {"0.5 eV": 62, "0.75 eV": 39, "1 eV": 27, "1.25 eV": 19, "1.5 eV": 15, "2 eV": 12, "3 eV": 7.6, "5 eV": 3.7}, "plasmonic_quality_−ε1/ε2_at_633_nm": 0.29, "colour_CIELAB": {"L*": 77, "a*": 1, "b*": 1, "C*": 2}, "sunlight_absorbed_by_an_opaque_piece_percent": 41, "daylight_through_a_10_nm_film_percent": 36, "width_of_hyperbolic_range_eV": 0.0, "absorption_of_a_small_sphere_in_water_um2_per_um3": {"400 to 700 nm": 24, "700 to 1350 nm": 6.0}, "mean_interband_ε2_from_800_to_2500_nm": 30}, "structure": {"cell": {"a": 10.903, "b": 4.145, "c": 8.513, "beta": 102.27}, "sites": [["Sr", "2a", 0, 0, 0], ["Sr", "4i", 0.3808, 0, 0.616], ["Ni", "4i", 0.1012, 0, 0.6594], ["Ni", "4i", 0.2535, 0, 0.9188], ["Ga", "4i", 0.318, 0, 0.2113]], "relaxed_in": "r²SCAN", "starting_structure": "a calculated one from the Open Quantum Materials Database"}, "ground_state": {"method": "r²SCAN", "program": "dft", "energy_above_hull_meV_per_atom": 40, "magnetic_order": "none"}, "notes_on_the_results": {"notes": ["The free electrons' plasma energy is 3.48 eV (5.0 along b, 2.8 at 33° from c and 1.7 at 21° from a). The plasmon is given for light polarised in the direction in which the crystal conducts best. That polarisation's ε₁ first rises through zero at 6.09 eV, but with an ε₂ of 2.3 that is too damped to count as a plasmon. With such a loss a zero counts only if its width is under a fifth of its energy, and this one's width is 3.62 eV. The lowest zero that is sharp, or has little loss, is the plasmon at 11.43 eV.", "Up to 8 eV, the mean ε₂ of the transitions between bands has a local peak of 3.8 at 7.4 eV. For light polarised in the direction in which the crystal conducts best, the ε₂ of the transitions between bands is already over 1 at 0.3 eV, the lowest energy that is looked at, so no onset is given. A clear window, in which it stays under 1 just above the plasmon, is looked for only where the plasmon lies under 5 eV.", "At 633 nm, by axis, ε is −8.3 + 9.8i along b, −6.4 + 16i at 29° from c and 3.9 + 11i at 17° from a. Depending on the polarisation, the reflectance runs from 39 to 64%, a contrast of 25 points.", "Between 0.5 and 5 eV, a small sphere of it in water absorbs with its most prominent peak at 4.56 eV, where its cross-section for each volume is 98 μm² per μm³ and ε is −2.3 + 3.0i for the polarisation that absorbs most. The sphere's plasmon needs ε₁ near −3.5 and a small ε₂.", "From 0.3 eV, the lowest energy that is looked at, to 3.25 eV, ε₁ is negative for one polarisation and positive for another, and that is the widest of several such stretches. But to count as hyperbolic it has to be larger in size than ε₂ in both, and no such range is 0.05 eV wide. Within that stretch it comes nearest at 1.44 eV, where ε is −18 + 13i along b and 5.8 + 14i at 17° from a."]}, "run_times": {"this_property": ["r²SCAN single point with independent-particle optics (9 atoms, 384 k-points, 155 bands, k·p interpolation between the k-points): 83 s on 16 vCPUs (AMD EPYC)."]}}